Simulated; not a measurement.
{"formula": "AgPdBr5", "space_group": "C2/c", "property": "orbital make-up of the electronic states", "method": {"name": "r²SCAN+rVV10, with Löwdin's projections of the states", "program": "our DFT code", "known_error": "In our tests on 61 crystals, our DFT code and VASP agreed within 0.05 eV on a centre and 1 point on a share nine times in ten, but another choice of orbitals often changes a share by 10 to 60% of itself, and typically moves a centre by 0.1 eV, or by 0.3 for an early metal's d and 0.7 for a metal's p."}, "notes": ["Our DFT code projects the states on free atoms' orbitals, made orthogonal by Löwdin's method, and our own script averages over energy, so counts and shares are approximate.", "A shell's centre is the mean energy of the middle 80% of its filled states, over all its element's atoms, and its marks are the means around their 10% and 90% points. Its count includes its share of the bonds, so a formally empty shell has one too.", "Energies are from the Fermi level, and states are counted down to −12 eV, or −17 for Br 4p. A shell may have gaps between its marks, so its centre is a mean and needn't be a level. Weight in a distant band can pull a mark far out, and the centre too.", "Densities of states are of both spins, and are converged to about 5%, except beside narrow peaks and in dips. Those at the Fermi level are averaged over about 0.1 eV, so beside a steep edge they take in its tail.", "The rest of the states lies in shells that aren't named, such as most elements' outer s, or in no orbital, as between the atoms. Most metals' empty p shells aren't projected on, so their neighbours' counts and shares take in part of that weight.", "These states are calculated without spin–orbit coupling, which would split Br 4p.", "The remaining notes are on the crystal's structure and ground state.", "Without a U, r²SCAN+rVV10 can turn an insulating oxide or halide with moments into a metal.", "r²SCAN+rVV10 can give a metal moments that are too large, or that the real one lacks, and can choose the wrong order."], "values": {"filled_shells": {"Ag 4d": {"electrons_per_atom": 9.7, "centre_eV": -3.43, "lower_mark_eV": -4.7, "upper_mark_eV": -1.7}, "Pd 4d": {"electrons_per_atom": 8.7, "centre_eV": -3.29, "lower_mark_eV": -5.0, "upper_mark_eV": -1.2}, "Br 4p": {"electrons_per_atom": 5.3, "centre_eV": -2.48, "lower_mark_eV": -4.8, "upper_mark_eV": -0.7}}, "states_at_the_fermi_level_per_eV_per_atom": 0.37, "mean_states_per_eV_per_atom_in_ranges_from_the_fermi_level": {"−1.5 to 0 eV": 1.04, "−0.3 to 0 eV": 0.38, "0 to 0.3 eV": 0.51, "0 to 1.5 eV": 0.37}, "shares_at_the_fermi_level_percent": {"Br 4p": 71, "Ag 4d": 18, "Pd 4d": 9, "the rest": 2}, "states_at_the_fermi_level_per_eV_per_atom_of_its_element": {"Ag 4d": 0.46, "Pd 4d": 0.24, "Br 4p": 0.37}}, "structure": {"cell": {"a": 9.873, "b": 8.382, "c": 9.932, "beta": 113.58}, "sites": [["Ag", "4e", 0, 0.0573, 0.25], ["Pd", "4c", 0.25, 0.25, 0], ["Br", "4e", 0, 0.7382, 0.25], ["Br", "8f", 0.1042, 0.3143, 0.1438], ["Br", "8f", 0.2054, 0.0371, 0.5127]], "relaxed_in": "r²SCAN+rVV10", "starting_structure": "a calculated one from the Alexandria database"}, "ground_state": {"method": "r²SCAN+rVV10", "program": "our DFT code", "energy_above_hull_meV_per_atom": 42, "magnetic_order": "antiferromagnetic"}, "notes_on_the_results": {"notes": ["Within 1.5 eV of the Fermi level the density of states, per eV and atom and averaged over about 0.1 eV, is highest (1.60) at −0.70 eV. It stays above half of that from −2.23 to −0.48 eV, which reaches beyond those 1.5 eV. Within 1.5 eV of the Fermi level it is lowest (0.12) at +0.50 eV."]}, "run_times": {"this_property": ["Our DFT code, r²SCAN+rVV10 single point with density of states (14 atoms, 144 k-points, 968-point k-mesh for the density of states, spin-polarised): 6.0 min on 16 vCPUs (Intel Xeon)."]}}